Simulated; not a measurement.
{"formula": "CaCF", "space_group": "C2/m", "property": "effective masses", "method": {"name": "r²SCAN without spin–orbit coupling or phonons, as the bare bands' conductivity masses, averaged over each edge's carriers at 300 K", "program": "The DFT code and BoltzTraP2 26.3.1", "known_error": "In our tests against HSE06 with spin–orbit coupling, r²SCAN's mean masses were 8% off for the electrons of 12 semiconductors and 13% off for the holes of nine, which were mostly too light."}, "notes": ["A carrier's mass is the harmonic mean over directions.", "The distance to the next band is the least at one k-point, among the states within 0.1 eV of the edge.", "Values are capped at 50 mₑ. A heavier mass is only rough, and the interpolation's noise can make it far too light.", "Coordinates of k are in the reciprocal axes of the conventional cell.", "The remaining notes are on the crystal's structure and ground state.", "The gap in r²SCAN is typically 20 to 30% too narrow, by our tests."], "structure": {"cell": {"a": 5.716, "b": 5.266, "c": 5.98, "beta": 104.76}, "sites": [["Ca", "4i", 0.1986, 0, 0.2759], ["C", "4g", 0, 0.3811, 0], ["F", "4h", 0, 0.2447, 0.5]], "relaxed_in": "r²SCAN", "starting_structure": "a calculated one from the Alexandria database"}, "values": {"electron_mass_mₑ": 0.69, "electron_masses_by_direction_mₑ": {"at 11° from a": 0.47, "along b": 0.61, "at 11° from the normal to the ab plane": 1.6}, "electron_density_of_states_mass_mₑ": 0.76, "effective_density_of_conduction_states_at_300_K_per_cm3": 1.7e+19, "conduction_bottom_at": "zone-boundary point k = (0, 0, 0.5)", "distance_to_the_next_conduction_band_eV": 1.76, "hole_mass_mₑ": 2.8, "hole_masses_by_direction_mₑ": {"along a": 1.8, "along b": 2.0, "normal to the ab plane": "over 50"}, "hole_density_of_states_mass_mₑ": 6.5, "effective_density_of_valence_states_at_300_K_per_cm3": 4.1e+20, "valence_top_at": "near k = (0.45, 0, −0.1)", "distance_to_the_next_valence_band_eV": 0.96}, "ground_state": {"method": "r²SCAN", "program": "dft", "energy_above_hull_meV_per_atom": 72, "magnetic_order": "none"}, "notes_on_the_results": {"notes": ["Holes, whose edge lies at a point near k = (0.45, 0, −0.1): 1.77 mₑ along a, 1.99 along b and 62 normal to the ab plane, with a harmonic mean of 2.76. Their density-of-states mass, with all bands and valleys, is 6.46 mₑ. At the edge's own wavevector, the next band lies 1.12 eV lower. Among the states within 0.1 eV of the edge, that vertical distance falls to about 0.96 eV."]}, "run_times": {"this_property": ["r²SCAN single point with band energies, 6 runs (6 atoms, 128 k-points): from 6 s (bands at 1 k-point) to 12 s (bands at 320 k-points) on 4 vCPUs (Intel Xeon), summing to 54 s.", "BoltzTraP2, band interpolation and Boltzmann transport (6 atoms, 2 bands, 679 irreducible k-points): 10 s on 4 vCPUs (Intel Xeon).", "Together these used 4.3 vCPU-minutes."]}}